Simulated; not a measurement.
{"film": "amorphous InGaZnO₄", "defect": "an oxygen vacancy", "method": "Plane-wave PAW DFT in VASP 6.6.1, with the potentials In_d, Ga_d_GW, Zn, O and H, at 450 eV, in a periodic amorphous cell of about 72 metal atoms, made self-consistent at the one k-point (¼, ¼, ¼). Each run begins with a rough one in PBEsol, which in a charged cell gives a BRMIX warning, as it starts from neutral atoms. Every run is a single point at a structure that r²SCAN relaxed in our DFT code, in a cell that a learned potential had quenched. A defect's structure is a minimum from a search about one site. It needn't be the lowest there, nor its charge the stable one. The cell has one defect for about 100 O, and a uniform background cancels any charge. Its O are matched to the perfect film's by the least movement, which also names any vacant site, and a distance from the defect is from the nearest of that site and its H. r²SCAN and LAK are meta-GGAs, and HSE06 is a screened hybrid. A hyperfine coupling, as ESR or ENDOR sees it, is between the cell's one unpaired electron and a nucleus, with the atoms at rest, scalar relativity and no spin–orbit coupling. It has an isotropic (Fermi contact) part and a dipolar one, and its principal values include both. The core's polarisation is included for O, and left out for the metals. The nuclear g-factors are 5.586 for ¹H, −0.758 for ¹⁷O, 1.231 for ¹¹⁵In, 1.344 for ⁶⁹Ga and 0.350 for ⁶⁷Zn, from PySCF's table. An atom's spin is that within its own sphere, so the atoms' spins add up to less than one, and H's small sphere holds only about 37% of a neutral H atom's. The spread is the share of the atoms over which the spin lies, by the participation ratio of their spins' sizes. The pattern's standard deviation is that in field of all the ESR lines together, resolved splittings included, from the couplings of all the cell's In, Ga and H, taken as those isotopes, over all directions, at a g of 2 and in a much greater field. It isn't one line's width, and where one nucleus gives most of it, ESR may see separate lines. In, Ga and Zn count as bonded to O within 2.65, 2.35 and 2.5 Å, and to H within 2.45, 2.2 and 2.25, and H to O within 1.3.", "film's_making": "The film is modelled by 8 cubic, periodic and stoichiometric cells of 168 atoms, with no surface and no hydrogen of their own. A learned potential cooled each from a melt, at 10 K/ps from 1,900 to 700 K, at no pressure. r²SCAN relaxed the cells to zero pressure, though a cube keeps a shear stress of about 1 GPa, and aged them: it put a vacancy (neutral, and +2) or a proton at each O, or a hydride beside each metal atom, relaxed, undid that and relaxed again, and kept any form that was over 0.04 eV lower with no O–O or metal–metal bond. A wider search can still find lower ones. A sputtered or ALD film isn't made so, and its structure may differ.", "known_errors": "Such a form is almost never the stable one, and many sites have none. Of about 2,100, 99% lay over the mean of the two neighbouring charges in HSE06, and a neutral H atom by 1.7 to 3.2 eV. In eight small radicals in r²SCAN, each element's largest principal values were on average within 3% of those of PySCF with all electrons. In another, whose spin lies in a p orbital of O, r²SCAN's isotropic part there was 50% too large, and HSE06's 4%. At a Zn with spin in its d shell, the core's term that is left out can exceed the isotropic coupling. In six defects' cells in r²SCAN, four k-points moved the largest isotropic coupling by at most 3%, though in three the gap closed, so a larger cell, which wasn't tried, might not hold the electron so. LAK's and HSE06's values are at r²SCAN's structure, and would differ at their own. No second code has repeated a film.", "lab_check": "Against the largest principal values at ten nuclei, of interstitial Zn in ZnSe, H in CaF₂, muonium in MgO and the radicals ZnH, GaO and InO, HSE06's median miss was 5%, with eight within 30%, which passes our bars of 15% and three quarters. r²SCAN's was 5%, and LAK's 6%. But the only Ga and In among them, in GaO and InO, were 46 and 68% too small in HSE06, 30 and 44% in r²SCAN, and 10 and 12% in LAK. We found no measured coupling of a vacancy, or in a film.", "series": "Hyperfine couplings: oxygen vacancies in amorphous InGaZnO₄", "cell": {"name": "cell 8, site 114", "atoms_with_no_defect": "In24 Ga24 Zn24 O96", "side_Å": 12.92, "film's_density_g/cm³": 5.84}, "charge": "+1", "metals_about_the_vacant_site_in_the_perfect_film": "Ga2Zn", "atoms_within_4_Å_of_the_defect_or_described_below,_by_their_numbers_in_this_cell,_xyz_in_Å": "the vacant site: 0.00 0.00 0.00; Ga 39: 1.62 0.63 0.27; Ga 34: -1.28 0.88 0.87; Zn 55: -1.13 0.47 -2.04; O 147: -2.02 1.70 -0.66; O 162: 2.70 -0.62 -0.52; O 81: 1.59 2.35 -0.38; O 142: -2.68 -0.15 1.32; O 145: -0.75 1.86 2.25; O 78: -2.17 -1.00 -1.86; O 161: 0.60 -3.03 0.58; O 137: 2.23 1.21 1.92; O 151: -0.35 1.87 -2.90; O 116: 1.04 -1.38 3.26; O 135: 0.26 -1.89 -3.34; Ga 46: 0.58 -2.98 2.45; In 20: -3.81 -0.79 -0.32; Zn 49: 0.98 1.96 3.24; Ga 32: -1.40 -2.45 -2.75; In 2: 2.90 -2.74 0.22; In 7: 1.70 2.62 -2.50", "about_this_form": ["A wider search in r²SCAN has since found a lower form at this site and charge."], "electrons": "one more than O²⁻, OH⁻, H⁻ and H₂ need", "spin's_spread": {"r²SCAN": 0.053, "LAK": 0.056, "HSE06": 0.047}, "atom_with_the_most_spin_in_its_sphere": {"r²SCAN": "Ga 39", "LAK": "Ga 39", "HSE06": "Ga 39"}, "nuclei,_which_are_any_H_and_the_atoms_with_the_most_spin_or_contact_density": [{"nucleus": "⁶⁹Ga of atom 39", "neighbours": "O at 1.84, 1.84 and 1.85 Å; nearest metal Ga at 2.98 Å", "from_the_defect_Å": 1.76, "in_the_perfect_film": "O at 1.83, 1.84, 1.85 and 1.86 Å; nearest metal Ga at 3.07 Å", "moved_from_there_Å": 0.1, "spin_in_s,_p_and_d": {"r²SCAN": "0.045 0.076 0.012", "LAK": "0.044 0.073 0.011", "HSE06": "0.046 0.079 0.013"}, "isotropic_coupling_MHz": {"r²SCAN": 836, "LAK": 826, "HSE06": 835}, "principal_values_MHz": {"r²SCAN": [781, 786, 942], "LAK": [767, 773, 937], "HSE06": [777, 782, 944]}}, {"nucleus": "⁶⁹Ga of atom 34", "neighbours": "O at 1.77, 1.79 and 1.88 Å; nearest metal Zn at 2.94 Å", "from_the_defect_Å": 1.78, "in_the_perfect_film": "O at 1.78, 1.80, 1.85 and 1.90 Å; nearest metal Zn at 2.78 Å", "moved_from_there_Å": 0.1, "spin_in_s,_p_and_d": {"r²SCAN": "0.031 0.067 0.014", "LAK": "0.030 0.064 0.013", "HSE06": "0.033 0.071 0.015"}, "isotropic_coupling_MHz": {"r²SCAN": 578, "LAK": 562, "HSE06": 590}, "principal_values_MHz": {"r²SCAN": [527, 531, 675], "LAK": [509, 513, 665], "HSE06": [538, 542, 691]}}, {"nucleus": "¹⁷O of atom 81", "neighbours_(and_how_many_O_each_metal_has)": "Ga at 1.84 Å (3 O), In at 2.14 Å (6 O), In at 2.28 Å (6 O)", "from_the_defect_Å": 2.87, "in_the_perfect_film": "Ga at 1.86 Å (4 O), In at 2.12 Å (6 O), In at 2.20 Å (6 O)", "moved_from_there_Å": 0.13, "spin_in_s,_p_and_d": {"r²SCAN": "0.004 0.075 0.000", "LAK": "0.004 0.077 0.000", "HSE06": "0.004 0.073 0.000"}, "isotropic_coupling_MHz": {"r²SCAN": -32.9, "LAK": -36.1, "HSE06": -31.7}, "principal_values_MHz": {"r²SCAN": [-17.5, -18.4, -62.8], "LAK": [-21.5, -22.2, -64.6], "HSE06": [-16.6, -17.4, -61.1]}}, {"nucleus": "¹⁷O of atom 145", "neighbours_(and_how_many_O_each_metal_has)": "Ga at 1.77 Å (3 O), Ga at 1.88 Å (5 O), Zn at 2.00 Å (4 O)", "from_the_defect_Å": 3.02, "in_the_perfect_film": "Ga at 1.78 Å (4 O), Ga at 1.86 Å (5 O), Zn at 1.98 Å (4 O)", "moved_from_there_Å": 0.07, "spin_in_s,_p_and_d": {"r²SCAN": "0.003 0.064 0.000", "LAK": "0.003 0.065 0.000", "HSE06": "0.003 0.062 0.000"}, "isotropic_coupling_MHz": {"r²SCAN": -26.0, "LAK": -29.5, "HSE06": -24.5}, "principal_values_MHz": {"r²SCAN": [-12.8, -13.1, -52.1], "LAK": [-16.7, -17.4, -54.5], "HSE06": [-11.7, -12.0, -49.9]}}, {"nucleus": "⁶⁷Zn of atom 55", "neighbours": "O at 1.81, 1.82 and 2.05 Å; nearest metal Ga at 2.94 Å", "from_the_defect_Å": 2.38, "in_the_perfect_film": "O at 1.89, 1.90, 1.96 and 2.22 Å; nearest metal Ga at 2.78 Å", "moved_from_there_Å": 0.46, "spin_in_s,_p_and_d": {"r²SCAN": "-0.002 0.003 0.008", "LAK": "-0.003 0.003 0.009", "HSE06": "-0.001 0.004 0.007"}, "isotropic_coupling_MHz": {"r²SCAN": -8.0, "LAK": -11.4, "HSE06": -5.7}, "principal_values_MHz": {"r²SCAN": [-4.9, -8.4, -10.6], "LAK": [-8.2, -11.7, -14.3], "HSE06": [-2.8, -6.3, -8.1]}}, {"nucleus": "¹¹⁵In of atom 7", "neighbours": "O at 2.12, 2.14, 2.19, 2.20, 2.22 and 2.33 Å; nearest metal In at 3.16 Å", "from_the_defect_Å": 4.0, "in_the_perfect_film": "O at 2.12, 2.12, 2.20, 2.21, 2.23 and 2.32 Å; nearest metal In at 3.18 Å", "moved_from_there_Å": 0.01, "spin_in_s,_p_and_d": {"r²SCAN": "-0.001 0.000 0.000", "LAK": "-0.001 -0.001 0.000", "HSE06": "0.000 0.000 0.000"}, "isotropic_coupling_MHz": {"r²SCAN": -15.0, "LAK": -16.9, "HSE06": -12.0}, "principal_values_MHz": {"r²SCAN": [-14.0, -15.4, -15.5], "LAK": [-16.0, -17.2, -17.5], "HSE06": [-11.0, -12.4, -12.5]}}], "ESR_pattern's_standard_deviation_mT": {"whole": {"r²SCAN": 40.9, "LAK": 40.2, "HSE06": 41.1}, "without_the_nucleus_that_adds_most": {"r²SCAN": 23.4, "LAK": 22.8, "HSE06": 23.9}}, "run_times": ["r²SCAN single point with spin, and hyperfine couplings, in VASP (167 atoms): 1,750 s on 16 vCPUs (Intel Xeon).", "LAK single point with spin, and hyperfine couplings, in VASP (167 atoms): 2,530 s on 16 vCPUs (AMD EPYC).", "HSE06 single point with spin, and hyperfine couplings, in VASP (167 atoms): 3,439 s on 32 vCPUs (AMD EPYC)."]}